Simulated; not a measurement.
{"series": "Added O atoms in amorphous In–Ga–Zn oxide (In:Ga:Zn = 10:1:1)", "what_changes": "the site", "about": "These values are gathered from the members' own records, and the series may have further members that aren't given here. A pair of members is compared in the methods that have both. The methods disagree on it if two put it in opposite orders, each by more than any stated margin, and it's otherwise too close to tell if one is within that margin. Signs are counted likewise. A percentage is null where the mean size is within the margin. Agreement between methods doesn't show that they're right.", "quantities": [{"quantity": "the barrier of the lowest hop found at charge −2 (the spare oxide ion moves on), in eV", "methods_and_checks": ["Plane-wave PAW DFT in our DFT code, in periodic amorphous cells of about 72 metal atoms that a learned potential quenched and r²SCAN relaxed. r²SCAN found the structures, and the hybrids are single points there. DD-PBE0 has 1/ε∞ of exact exchange, and HISS is a double range-separated hybrid. Each site is an O that was chosen at random, apart from its cell's others. \"HSE06, relaxed\" is no single point, but has each structure converged again in HSE06. At each charge DFT relaxed starting structures about the site. Where a first round of those gave a form of the wanted sort, with an even number of electrons, a learned potential proposed more. The lowest form of that sort was taken, which needn't be the lowest in the cell. Where hops were searched, it then settled, step by step, into any lower minimum that it reaches with its charge kept, either over less than 0.2 eV or, if that minimum is no hop away, by a way no higher than its lowest hop. The film wasn't annealed about it. At −2 the added O is an oxide ion like the rest, and is taken to be the one that is left over when all O are matched to the perfect film's sites by the least movement. At 0 two O are bonded, as a peroxide. The first starts lay within about 3.5 Å of the chosen O, and were followed wherever they relaxed to. The charge −1, which has one hole within 4.2 Å of the added O, was searched from their forms. A single hole counts as trapped if two atoms have at least 0.45 of its spin in r²SCAN, by Hirshfeld's moments. r²SCAN tends to spread a hole, and to distort the film too little about it. It may find none where a hybrid would, and the hybrids' single points may bind one too weakly. That, or a missed form, would make the correlation energy U too low. So a hole was also relaxed in HSE06 directly, with the metals pushed back from one O near the defect, and the spin set there. It began from r²SCAN's lowest minimum, or from the form with no hole, and r²SCAN's starts may include its result. In \"HSE06, relaxed\", levels and comparisons between sites take the lower of the two forms, unless that hole went over 4.2 Å away. Where it's over 0.1 eV the lower, those comparisons leave out the other methods' values that involve this charge, as a film's means always do. They leave out those values in every method where HSE06's hole didn't stay at the defect, and r²SCAN's lies over 0.2 eV above one that spread or went elsewhere. A hop moves the defect by over 1.5 Å, or changes which anions are bonded to each other. It keeps its charge all the way, and in r²SCAN has a barrier back of at least 0.15 eV. Ways on which the charge leaves for a band weren't aimed at, and don't count. An oxide ion often moves by pushing on the next, so any O within 3 Å of it may make that move. But where the spare's own place moves no more than 1.5 Å, it's called a rearrangement, and isn't ranked among the ion's hops. A peroxide's paths were searched without spin, so a lower one on which its two holes part would be missed. A hop's barrier is r²SCAN's highest saddle over the start, with no zero-point energy or correction for images. Where it has several, those within 0.1 eV of that one were tested too, and some lower ones, as where its prefactor is large. So was every saddle at which a peroxide's bond is over 1.6 Å long, or shared with a third O, as the hybrids raise those. Its rate adds the waiting time over any of them that lengthens the wait by a quarter or more in some method. An untested one may still be the slowest. A rate is along that one way, and counts no time in any minimum but the start. A hop's end may fall further. A single hop may be undone, so these aren't the activation energies of diffusion. A hop is a site's lowest of its sort in r²SCAN, even where the defect would sooner ionise. A site has no value where none of that sort was converged, and may have none where its search suggests a lower one, so those that have one needn't be typical. Nor has it one in a method in which the hop is shallow, with a filled level at its start or a counted saddle over the conduction edge or within 0.3 eV of it. Of a site's hops that end with the same sort of bonds among anions, only the lowest counts, and none does where a lower way was left unjoined. At 14 sites of seven such defects in two compositions, r²SCAN's search was repeated with about twice the starts and paths. Two, of F and Cl in an O's place, found lower starts and hadn't ended. Of the others' 14 lowest barriers, eight stayed within 0.05 eV, and six fell, by 3 to 23%, so a lower hop is often missed. Converged again in cells four times as large, in r²SCAN at the lower cutoff, 13 barriers moved by 0.06 eV (root mean square; 4% of their mean), and one of them by about 20%. Another, which moves 26 atoms, didn't converge there. At the same structures, 94 r²SCAN barriers, none of them O₂'s, differed in VASP by 0.05 eV (root mean square; 4% of their mean), and the oxide ion's by 9%. Against the RPA at the same structures, 131 barriers of F, Cl, N₂ and the oxide ion differed by 8% in r²SCAN, 4% in HSE06, 5% in DD-PBE0 and 14% in HISS (root mean squares, over their mean of 1.3 eV). But 31 of a peroxide were on average 5% under the RPA's in r²SCAN, and 28% over it in HSE06, 33% in DD-PBE0 and 55% in HISS. These defects' prefactors weren't tested, and nor was the harmonic approximation. We know of no measured barrier or rate that is surely this defect's, so these values are unchecked."], "members": [{"member": "cell 1, site 130", "note": "Its own metals are In3. This hop was found by the search from another site of its cell, which reached the same start. It starts from a lower form than the first search's, into which it settled. With electrons at the conduction edge, in some method it may sooner change its charge.", "r²SCAN": 0.94, "HSE06": 0.85, "DD-PBE0": 0.85, "HISS": 0.86, "HSE06, relaxed": 0.83}, {"member": "cell 1, site 141", "note": "Its own metals are In3. With electrons at the conduction edge, in some method it may sooner change its charge.", "r²SCAN": 0.94, "HSE06": 0.85, "DD-PBE0": 0.85, "HISS": 0.86, "HSE06, relaxed": 0.83}, {"member": "cell 2, site 77", "note": "Its own metals are In3Ga. With electrons at the conduction edge, in some method it may sooner change its charge.", "r²SCAN": 1.01, "DD-PBE0": 0.92, "HISS": 0.86, "HSE06, relaxed": 0.94}, {"member": "cell 2, site 94", "note": "Its own metals are In4. With electrons at the conduction edge, in some method it may sooner change its charge.", "r²SCAN": 0.86, "HSE06": 0.87, "DD-PBE0": 0.87, "HISS": 0.9, "HSE06, relaxed": 0.87}, {"member": "cell 3, site 150", "note": "Its own metals are In3Zn. This hop was found by the search from another site of its cell, which reached the same start. With electrons at the conduction edge, in some method it may sooner change its charge.", "DD-PBE0": 0.67, "HISS": 0.37}, {"member": "cell 3, site 87", "note": "Its own metals are In3Zn.", "DD-PBE0": 0.67, "HISS": 0.37}, {"member": "cell 4, site 117", "note": "Its own metals are In3. With electrons at the conduction edge, in some method it may sooner change its charge.", "HSE06": 1.21, "DD-PBE0": 1.21, "HISS": 1.12, "HSE06, relaxed": 1.23}, {"member": "cell 4, site 130", "note": "Its own metals are In3. With electrons at the conduction edge, in some method it may sooner change its charge.", "r²SCAN": 0.68, "HISS": 0.69}, {"member": "cell 5, site 167", "note": "Its own metals are In3Zn. With electrons at the conduction edge, in some method it may sooner change its charge.", "r²SCAN": 1.28, "HSE06": 1.26, "DD-PBE0": 1.27, "HISS": 1.35, "HSE06, relaxed": 1.21}, {"member": "cell 5, site 176", "note": "Its own metals are In3Zn. It starts from a lower form than the first search's, into which it settled. With electrons at the conduction edge, in some method it may sooner change its charge.", "r²SCAN": 1.28, "HSE06": 1.23, "DD-PBE0": 1.23, "HISS": 1.25, "HSE06, relaxed": 1.21}, {"member": "cell 6, site 122", "note": "Its own metals are In3Ga. With electrons at the conduction edge, in some method it may sooner change its charge.", "HSE06": 0.9, "DD-PBE0": 0.9, "HISS": 0.99}, {"member": "cell 6, site 79", "note": "Its own metals are In3. With electrons at the conduction edge, in some method it may sooner change its charge.", "r²SCAN": 0.34, "HSE06": 0.32, "DD-PBE0": 0.32, "HISS": 0.34, "HSE06, relaxed": 0.33}, {"member": "cell 7, site 116", "note": "Its own metals are In2Ga. Its defect led to a lower form of the cell.", "HSE06": 0.72, "DD-PBE0": 0.73, "HISS": 0.91, "HSE06, relaxed": 0.74}, {"member": "cell 7, site 153", "note": "Its own metals are In2Ga. Its defect led to a lower form of the cell. It starts from a lower form than the first search's, into which it settled. With electrons at the conduction edge, in some method it may sooner change its charge.", "r²SCAN": 1.14, "HSE06": 1.2, "DD-PBE0": 1.2, "HISS": 1.32, "HSE06, relaxed": 1.19}]}, {"quantity": "the barrier of the lowest hop found at charge 0 (the O–O bond passes to another pair of O), in eV", "methods_and_checks": ["Plane-wave PAW DFT in our DFT code, in periodic amorphous cells of about 72 metal atoms that a learned potential quenched and r²SCAN relaxed. r²SCAN found the structures, and the hybrids are single points there. DD-PBE0 has 1/ε∞ of exact exchange, and HISS is a double range-separated hybrid. Each site is an O that was chosen at random, apart from its cell's others. \"HSE06, relaxed\" is no single point, but has each structure converged again in HSE06. At each charge DFT relaxed starting structures about the site. Where a first round of those gave a form of the wanted sort, with an even number of electrons, a learned potential proposed more. The lowest form of that sort was taken, which needn't be the lowest in the cell. Where hops were searched, it then settled, step by step, into any lower minimum that it reaches with its charge kept, either over less than 0.2 eV or, if that minimum is no hop away, by a way no higher than its lowest hop. The film wasn't annealed about it. At −2 the added O is an oxide ion like the rest, and is taken to be the one that is left over when all O are matched to the perfect film's sites by the least movement. At 0 two O are bonded, as a peroxide. The first starts lay within about 3.5 Å of the chosen O, and were followed wherever they relaxed to. The charge −1, which has one hole within 4.2 Å of the added O, was searched from their forms. A single hole counts as trapped if two atoms have at least 0.45 of its spin in r²SCAN, by Hirshfeld's moments. r²SCAN tends to spread a hole, and to distort the film too little about it. It may find none where a hybrid would, and the hybrids' single points may bind one too weakly. That, or a missed form, would make the correlation energy U too low. So a hole was also relaxed in HSE06 directly, with the metals pushed back from one O near the defect, and the spin set there. It began from r²SCAN's lowest minimum, or from the form with no hole, and r²SCAN's starts may include its result. In \"HSE06, relaxed\", levels and comparisons between sites take the lower of the two forms, unless that hole went over 4.2 Å away. Where it's over 0.1 eV the lower, those comparisons leave out the other methods' values that involve this charge, as a film's means always do. They leave out those values in every method where HSE06's hole didn't stay at the defect, and r²SCAN's lies over 0.2 eV above one that spread or went elsewhere. A hop moves the defect by over 1.5 Å, or changes which anions are bonded to each other. It keeps its charge all the way, and in r²SCAN has a barrier back of at least 0.15 eV. Ways on which the charge leaves for a band weren't aimed at, and don't count. An oxide ion often moves by pushing on the next, so any O within 3 Å of it may make that move. But where the spare's own place moves no more than 1.5 Å, it's called a rearrangement, and isn't ranked among the ion's hops. A peroxide's paths were searched without spin, so a lower one on which its two holes part would be missed. A hop's barrier is r²SCAN's highest saddle over the start, with no zero-point energy or correction for images. Where it has several, those within 0.1 eV of that one were tested too, and some lower ones, as where its prefactor is large. So was every saddle at which a peroxide's bond is over 1.6 Å long, or shared with a third O, as the hybrids raise those. Its rate adds the waiting time over any of them that lengthens the wait by a quarter or more in some method. An untested one may still be the slowest. A rate is along that one way, and counts no time in any minimum but the start. A hop's end may fall further. A single hop may be undone, so these aren't the activation energies of diffusion. A hop is a site's lowest of its sort in r²SCAN, even where the defect would sooner ionise. A site has no value where none of that sort was converged, and may have none where its search suggests a lower one, so those that have one needn't be typical. Nor has it one in a method in which the hop is shallow, with a filled level at its start or a counted saddle over the conduction edge or within 0.3 eV of it. Of a site's hops that end with the same sort of bonds among anions, only the lowest counts, and none does where a lower way was left unjoined. At 14 sites of seven such defects in two compositions, r²SCAN's search was repeated with about twice the starts and paths. Two, of F and Cl in an O's place, found lower starts and hadn't ended. Of the others' 14 lowest barriers, eight stayed within 0.05 eV, and six fell, by 3 to 23%, so a lower hop is often missed. Converged again in cells four times as large, in r²SCAN at the lower cutoff, 13 barriers moved by 0.06 eV (root mean square; 4% of their mean), and one of them by about 20%. Another, which moves 26 atoms, didn't converge there. At the same structures, 94 r²SCAN barriers, none of them O₂'s, differed in VASP by 0.05 eV (root mean square; 4% of their mean), and the oxide ion's by 9%. Against the RPA at the same structures, 131 barriers of F, Cl, N₂ and the oxide ion differed by 8% in r²SCAN, 4% in HSE06, 5% in DD-PBE0 and 14% in HISS (root mean squares, over their mean of 1.3 eV). But 31 of a peroxide were on average 5% under the RPA's in r²SCAN, and 28% over it in HSE06, 33% in DD-PBE0 and 55% in HISS. These defects' prefactors weren't tested, and nor was the harmonic approximation. We know of no measured barrier or rate that is surely this defect's, so these values are unchecked."], "members": [{"member": "cell 1, site 130", "note": "With electrons at the conduction edge, in some method it may sooner change its charge.", "r²SCAN": 0.82, "HSE06": 1.18, "DD-PBE0": 1.2, "HISS": 1.52, "HSE06, relaxed": 1.18}, {"member": "cell 1, site 141", "note": "With electrons at the conduction edge, in some method it may sooner change its charge.", "r²SCAN": 0.96, "HSE06": 1.49, "DD-PBE0": 1.51, "HISS": 1.81, "HSE06, relaxed": 1.47}, {"member": "cell 2, site 77", "note": "With electrons at the conduction edge, in some method it may sooner change its charge.", "r²SCAN": 0.91, "HSE06": 1.27, "DD-PBE0": 1.29, "HISS": 1.66, "HSE06, relaxed": 1.27}, {"member": "cell 3, site 150", "note": "With electrons at the conduction edge, in some method it may sooner change its charge.", "r²SCAN": 1.61, "HSE06": 2.08, "DD-PBE0": 2.1, "HISS": 2.45, "HSE06, relaxed": 2.08}, {"member": "cell 3, site 87", "note": "With electrons at the conduction edge, in some method it may sooner change its charge.", "r²SCAN": 0.83, "HSE06": 1.24, "DD-PBE0": 1.26, "HISS": 1.62, "HSE06, relaxed": 1.25}, {"member": "cell 4, site 117", "note": "With electrons at the conduction edge, in some method it may sooner change its charge.", "r²SCAN": 0.86, "HSE06": 1.19, "DD-PBE0": 1.2, "HISS": 1.46, "HSE06, relaxed": 1.19}, {"member": "cell 4, site 130", "note": "With electrons at the conduction edge, in some method it may sooner change its charge.", "r²SCAN": 1.34, "HSE06": 1.7, "DD-PBE0": 1.72, "HISS": 2.07, "HSE06, relaxed": 1.7}, {"member": "cell 5, site 167", "note": "With electrons at the conduction edge, in some method it may sooner change its charge.", "r²SCAN": 1.06, "HSE06": 1.46, "DD-PBE0": 1.48, "HISS": 1.81, "HSE06, relaxed": 1.45}, {"member": "cell 5, site 176", "note": "With electrons at the conduction edge, in some method it may sooner change its charge.", "r²SCAN": 1.08, "HSE06": 1.59, "DD-PBE0": 1.6, "HISS": 2.0, "HSE06, relaxed": 1.6}, {"member": "cell 6, site 122", "note": "With electrons at the conduction edge, in some method it may sooner change its charge.", "r²SCAN": 0.75, "HSE06": 1.06, "DD-PBE0": 1.08, "HISS": 1.33, "HSE06, relaxed": 1.08}, {"member": "cell 6, site 79", "note": "It starts from a lower form than the first search's, into which it settled. With electrons at the conduction edge, in some method it may sooner change its charge.", "r²SCAN": 1.72, "HSE06": 2.17, "DD-PBE0": 2.19, "HISS": 2.6, "HSE06, relaxed": 2.16}, {"member": "cell 7, site 116", "note": "Its defect led to a lower form of the cell. With electrons at the conduction edge, in some method it may sooner change its charge.", "r²SCAN": 0.94, "HSE06": 1.45, "DD-PBE0": 1.46, "HISS": 1.89, "HSE06, relaxed": 1.45}, {"member": "cell 7, site 153", "note": "Its defect led to a lower form of the cell. With electrons at the conduction edge, in some method it may sooner change its charge.", "HSE06": 1.27, "DD-PBE0": 1.29, "HISS": 1.7, "HSE06, relaxed": 1.26}]}, {"quantity": "the level (0/−2) from the conduction edge, in eV"}, {"quantity": "the level (0/−1) from the conduction edge, in eV"}, {"quantity": "the level (−1/−2) from the conduction edge, in eV"}, {"quantity": "the level (0/−2) over the valence edge, in eV"}, {"quantity": "the level (0/−1) over the valence edge, in eV"}, {"quantity": "the level (−1/−2) over the valence edge, in eV"}, {"quantity": "the correlation energy U, which is the second electron's level less the first's, in eV"}, {"quantity": "the formation energy at charge 0, in eV"}, {"quantity": "the formation energy at charge −1, in eV"}, {"quantity": "the formation energy at charge −2, in eV"}]}